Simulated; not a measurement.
{"formula": "RuIrO4", "space_group": "Cmmm", "property": "magnetic ordering temperature, exchange couplings and magnons", "method": {"name": "r²SCAN linear response, with a classical Monte Carlo", "program": "The DFT code and UppASD 6.0.2"}, "notes": ["These values belong to the calculated collinear order, which may well not be the real one, and another order would have others.", "The spins are turned slightly, with all the electrons free to relax, and the energy is mapped on E = −Σ J e·e over pairs of unit vectors, so a positive J favours parallel spins.", "The model leaves out anisotropy, which can hold a collinear order against a small gain.", "The Curie–Weiss temperature is much rougher than an ordering temperature, and can have the wrong sign where couplings compete.", "A coupling's neighbours are the number of such pairs that an atom of its first site has, on average.", "The values leave out spin–orbit coupling.", "The remaining notes are on the crystal's structure and ground state.", "Without a U, r²SCAN can turn an insulating oxide or halide with moments into a metal.", "The magnetic orders were compared without spin–orbit coupling, which is strong on Ru, and can change which is lowest.", "r²SCAN can give a metal moments that are too large, or that the real one lacks, and can choose the wrong order."], "caution": "Some of these results are doubtful; see the notes after them.", "structure": {"cell": {"a": 6.348, "b": 6.344, "c": 3.137}, "sites": [["Ru", "2a", 0, 0, 0], ["Ir", "2c", 0.5, 0, 0.5], ["O", "4h", 0.1919, 0, 0.5], ["O", "4i", 0, 0.307, 0]], "relaxed_in": "r²SCAN", "starting_structure": "a calculated one from the Open Quantum Materials Database"}, "values": {"neel_temperature_K": null, "mean_field_temperature_K": null, "curie_weiss_temperature_K": 130, "model_keeps_the_order": false, "magnon_bandwidth_meV": null, "mean_spins_by_hirshfeld_partitioning_μB": {"Ru": 0.66}, "chief_couplings": [{"pair": "Ru–Ru", "distance_Å": 3.14, "neighbours": 2, "spins": "opposed", "J_meV": -19.2}, {"pair": "Ru–Ru", "distance_Å": 4.49, "neighbours": 4, "spins": "half opposed", "J_meV": 5.2}, {"pair": "Ru–Ru", "distance_Å": 5.47, "neighbours": 8, "spins": "half opposed", "J_meV": 2.9}, {"pair": "Ru–Ru", "distance_Å": 6.27, "neighbours": 2, "spins": "parallel", "J_meV": 2.7}, {"pair": "Ru–Ru", "distance_Å": 6.35, "neighbours": 2, "spins": "opposed", "J_meV": 3.9}, {"pair": "Ru–Ru", "distance_Å": 6.35, "neighbours": 2, "spins": "opposed", "J_meV": 1.7}, {"pair": "Ru–Ru", "distance_Å": 7.08, "neighbours": 4, "spins": "parallel", "J_meV": 2.7}, {"pair": "Ru–Ru", "distance_Å": 7.08, "neighbours": 4, "spins": "parallel", "J_meV": 1.6}]}, "ground_state": {"method": "r²SCAN", "program": "dft", "energy_above_hull_meV_per_atom": 0, "magnetic_order": "antiferromagnetic"}, "notes_on_the_results": {"notes": ["An oxide or a halide without a gap is often a false metal, whose couplings can be far from the real crystal's.", "In this calculation it is a metal. The spins of Ru are given the atoms' own moments, by Hirshfeld's partitioning, since the DFT code's figure for the moment that turns with each is much smaller, or of the other sign. The magnons depend on that choice, and are rough.", "All of one atom's couplings add up to: Ru +52.1 meV. In such a sum each counts as positive where it favours this order. The model fades them out between 12 and 24 Å, and each sum is of the faded ones, though the chief couplings are given whole. In the model, parallel spins lie 9.4 meV per spin above this order, with the structure held.", "Cooled in UppASD, the model ends in a spiral or canted state, 1.7 meV per spin below this order. That gain is 6.1% of the cooled state's energy. In that state the Ru–Ru pairs at 5.47 Å that are opposed in this order have a mean cosine of +0.35, and the Ru–Ru pairs at 5.47 Å that are parallel in this order have a mean cosine of −0.35.", "In a classical Monte Carlo (UppASD) the cooled state orders at 123 K, against 214 K in mean field. Since that state isn't the collinear order that was calculated, neither of its temperatures is given as a value. Couplings from small turns may not hold so far from the calculated order, so they suggest only that turning some spins would lower it. Moments this small change their size as they turn, which the model leaves out, so the temperatures may be wrong by a factor of two or more.", "The response is on a k-mesh of 756 points, with a smearing of 0.1 eV.", "A metal's distant couplings converge slowly. In our test on 142 metals of up to 16 atoms, by the force theorem, a k-mesh 1.5 times as fine, with the couplings faded out by 36 Å, changed the mean-field temperature by a median 1%. It changed those stiffnesses and magnon speeds that we would give as values by a median 3%, and one in ten by over 14%, and it reversed the order's stability against small turns in 9 of the metals."]}, "run_times": {"this_property": ["r²SCAN single point (12 atoms, 120 k-points, spin-polarised, light settings): 12 s on 4 vCPUs (AMD EPYC).", "r²SCAN single point with exchange couplings (12 atoms, 756 k-points, spin-polarised): 8.2 min on 8 vCPUs (Intel Xeon).", "UppASD, classical Heisenberg Monte Carlo temperature scan with the model's ground state (2 spins and 918 couplings per cell, supercells of some thousands of spins): 17 min on 2 vCPUs (AMD EPYC).", "Together these used 1.7 vCPU-hours."]}}